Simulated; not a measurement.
{"formula": "Mg5Ga2", "space_group": "C2/c", "property": "optical response and colour of a metal", "method": {"name": "r²SCAN", "program": "dft", "known_error": "In our tests on 21 metals, its reflectance near 633 nm missed the measured one by 4 percentage points in the median, but by 19 to 28 in copper, TiN and AuAl₂, and in an earlier test by 38 in VN."}, "notes": ["The spectrum is that of independent particles, without local fields or spin–orbit coupling. The free electrons' damping isn't calculated, but taken as 0.1 eV. The transitions between bands are smeared by 0.1 eV, and their lifetimes, which would smooth peaks and dips, are left out.", "A reflectance is a flat surface's at normal incidence, and the colour is that of its mirror reflection in daylight. They and ε are means over polarisations. The film is free-standing and has that mean ε, and the sunlight is AM1.5G. The sphere is far smaller than the wavelength, and a value for a range is a mean over photon energy.", "The lowest plasmon is taken as the first energy at which ε₁ rises through zero with an ε₂ under 2, or under 5 if that zero is sharp. The strongest peak of energy loss can lie far higher. Over 8 eV ε₁ often grazes zero, so the plasmon can be many eV wide, and another zero could have counted. Its energy hasn't been tested against measurement."], "structure": {"cell": {"a": 14.621, "b": 5.359, "c": 7.628, "beta": 100.75}, "sites": [["Mg", "4e", 0, 0.1427, 0.25], ["Mg", "8f", 0.0919, 0.338, 0.9294], ["Mg", "8f", 0.2149, 0.1171, 0.3193], ["Ga", "8f", 0.1077, 0.1972, 0.584]], "relaxed_in": "r²SCAN", "starting_structure": "a calculated one from the Alexandria database"}, "values": {"unscreened_plasma_energy_of_free_electrons_eV": 3.84, "least_unscreened_plasma_energy_over_polarisations_eV": 3.24, "polarisation_of_plasmon_and_onset": "in the direction in which the crystal conducts best", "lowest_plasmon_eV": 12.27, "interband_onset_eV": null, "reflectance_percent": {"450 nm": 76, "550 nm": 75, "633 nm": 72, "650 nm": 72}, "permittivity_at_633_nm": {"ε1": -18, "ε2": 37}, "interband_ε2": {"0.5 eV": 91, "0.75 eV": 73, "1 eV": 56, "1.25 eV": 50, "1.5 eV": 48, "2 eV": 36, "3 eV": 11, "5 eV": 2.0}, "plasmonic_quality_−ε1/ε2_at_633_nm": 0.47, "colour_CIELAB": {"L*": 89, "a*": -2, "b*": -1, "C*": 2}, "sunlight_absorbed_by_an_opaque_piece_percent": 28, "daylight_through_a_10_nm_film_percent": 12, "width_of_hyperbolic_range_eV": 0.0, "absorption_of_a_small_sphere_in_water_um2_per_um3": {"400 to 700 nm": 8.6, "700 to 1350 nm": 2.8}, "mean_interband_ε2_from_800_to_2500_nm": 62}, "ground_state": {"method": "r²SCAN", "program": "dft", "energy_above_hull_meV_per_atom": 31, "magnetic_order": "none"}, "notes_on_the_results": {"notes": ["The free electrons' plasma energy is 3.84 eV (4.2 at 10° from a, 4.0 along b and 3.2 at 21° from c). The plasmon is given for light polarised in the direction in which the crystal conducts best. That polarisation's ε₁ first rises through zero at 0.92 eV, but with an ε₂ of 53 that is too damped to count as a plasmon. The lowest zero that is sharp, or has little loss, is the plasmon at 12.27 eV.", "For light polarised in the direction in which the crystal conducts best, the ε₂ of the transitions between bands is already over 1 at 0.3 eV, the lowest energy that is looked at, so no onset is given. A clear window, in which it stays under 1 just above the plasmon, is looked for only where the plasmon lies under 5 eV.", "At 633 nm, depending on the polarisation, the reflectance runs from 70 to 75%, a contrast of 4 points by the unrounded values.", "The absorption of a small sphere of it in water has no strong, clear peak between 0.5 and 5 eV, but rises to 124 μm² per μm³ by 5 eV. The sphere's plasmon needs ε₁ near −3.5 and a small ε₂.", "From 0.35 eV to 1.71 eV, ε₁ is negative for one polarisation and positive for another. But to count as hyperbolic it has to be larger in size than ε₂ in both, and no such range is 0.05 eV wide. Within that stretch it comes nearest at 0.48 eV, where ε is −28 + 103i at 17° from a and 24 + 91i at 28° from c.", "The remaining notes are on the crystal's structure and ground state.", "The crystal lies 31 meV per atom above another structure of this formula, a measured one (COD 1522852) in space group Ibam."]}, "run_times": {"this_property": ["r²SCAN single point with independent-particle optics (14 atoms, 225 k-points, 162 bands, k·p interpolation between the k-points): 37 s on 16 vCPUs (AMD EPYC)."]}}